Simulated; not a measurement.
{"formula": "LaMg2ZnP3", "space_group": "P6_3/mmc", "property": "dielectric response", "method": {"name": "r²SCAN perturbation theory, at 0 K", "program": "dft", "known_error": "In our tests against measurements, in r²SCAN, electronic permittivities of main-group and closed-shell compounds were typically 4% too high (65 crystals), and static ones under 20 were 4% off (85, mostly measured at room temperature)."}, "notes": ["In our tests on crystals that have gaps under 1.5 eV and no Pb or Bi, the electronic permittivity was up to 40% off.", "The indices and the reflectance, at normal incidence, hold well below the gap and above the vibrations, and the polarisability is by Clausius and Mossotti's relation. A single permittivity is a mean over directions, and the single index and the reflectance follow from the mean electronic permittivity. The principal indices are listed lowest first, and the birefringence is their spread.", "Tensors have x along a and y in the plane of a and b, and a Born tensor is that of the atom at its site's listed position, with a row for each direction of the field. An element's sites are numbered in the structure's order.", "The listed frequencies are harmonic, at Γ and transverse, with each degenerate set given once. Stability away from Γ wasn't calculated."], "caution": "Some of these results are doubtful; see the notes after them.", "values": {"static_permittivity": 18.1, "electronic_permittivity": 8.95, "ionic_permittivity": 9.16, "refractive_index": 2.99, "principal_refractive_indices": [2.8, 3.083, 3.083], "birefringence": 0.283, "reflectance_below_the_gap": 0.249, "electronic_polarisability_Å3_per_formula_unit": 27.6, "static_permittivity_tensor": [[18.1, 0, 0], [0, 18.1, 0], [0, 0, 18.2]], "electronic_permittivity_tensor": [[9.51, 0, 0], [0, 9.51, 0], [0, 0, 7.84]], "born_charges_e": [{"site": "La", "mean": 3.83, "tensor": [[4.32, 0, 0], [0, 4.32, 0], [0, 0, 2.85]]}, {"site": "Mg", "mean": 1.96, "tensor": [[1.71, 0, 0], [0, 1.71, 0], [0, 0, 2.45]]}, {"site": "Zn", "mean": 1.83, "tensor": [[2.12, 0, 0], [0, 2.12, 0], [0, 0, 1.25]]}, {"site": "P1", "mean": -2.68, "tensor": [[-2.53, 0, 0], [0, -2.53, 0], [0, 0, -2.97]]}, {"site": "P2", "mean": -3.45, "tensor": [[-3.67, 0, 0], [0, -3.67, 0], [0, 0, -3.02]]}], "infrared_active_frequencies_cm-1": [46, 57, 128, 188, 253, 282, 294, 384], "permittivity_that_each_adds": [0.5, 1.56, 1.66, 0.35, 1.14, 3.28, 0.26, 0.4], "other_optical_frequencies_cm-1": [33, 39, 56, 79, 122, 128, 132, 151, 228, 261, 284, 284, 292, 295, 296, 352, 352, 423], "highest_polar_longitudinal_frequency_cm-1": 423}, "structure": {"cell": {"a": 4.13, "c": 21.55}, "sites": [["La", "2a", 0, 0, 0], ["Mg", "4f", "1/3", "2/3", 0.6328], ["Zn", "2c", "1/3", "2/3", 0.25], ["P", "2d", "1/3", "2/3", 0.75], ["P", "4f", "1/3", "2/3", 0.0834]], "relaxed_in": "r²SCAN", "starting_structure": "a calculated one, made by putting other elements into a structure from the Materials Project or the Crystallography Open Database and relaxing it with the learned potential PET-OMat"}, "ground_state": {"method": "r²SCAN", "program": "dft", "energy_above_hull_meV_per_atom": 0, "magnetic_order": "none"}, "notes_on_the_results": {"notes": ["The k-mesh may be coarse for the vibrations. It wasn't refined further, since a small error in their forces would change the static permittivity by under 4%.", "Of the 9.16 that the ions add to the mean permittivity, 3.28 comes from the vibration at 282 cm⁻¹ (kinetic energy 55% P and 43% Mg), 1.66 from that at 128 cm⁻¹ (40% La, 38% Mg and 22% P) and 1.56 from that at 57 cm⁻¹ (80% Zn and 10% La). The lowest vibration that adds 0.1 or more is at 46 cm⁻¹ (48% Zn, 29% P and 19% La), and adds 0.50. The polar vibrations' mean frequency, weighted by what each adds and taken over inverse squares, is 101 cm⁻¹.", "The lowest optical vibration's kinetic energy is 63% La, 22% P and 15% Mg, and the highest one's 51% Mg and 49% P.", "The structure's symmetry forbids piezoelectricity.", "The remaining notes are on the crystal's structure and ground state.", "At its size, the gap in r²SCAN is typically 20 to 40% too narrow, by our tests, and can be under half the real one."]}, "run_times": {"this_property": ["r²SCAN DFPT Γ-point phonons, permittivity and Born charges with their ground state (14 atoms, 98 k-points, 200-point k-mesh for the density and further k-points of its own for the field's response): 96 s on 16 vCPUs (AMD EPYC)."]}}